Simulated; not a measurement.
{"formula": "Li2IrSi3", "space_group": "P6_3/mmc", "property": "electric field gradients and quadrupole couplings", "method": {"name": "r²SCAN", "program": "dft", "known_error": "These runs use's own PAW data, which differ from the ground state's."}, "notes": ["The gradients are for atoms at rest. Vzz is the tensor's principal value of largest size. A coupling is the size of eQVzz/h, for the isotope's tabulated quadrupole moment Q (Stone, IAEA, INDC(NDS)-0833, 2021).", "Spin–orbit coupling is left out, which can move the gradients at and beside Ir. In our tests it moved some heavy elements' by next to nothing, and Bi's in Bi₂Se₃ by over half."], "caution": "Some of these results are doubtful; see the notes after them.", "structure": {"cell": {"a": 4.983, "c": 7.87}, "sites": [["Li", "4f", "1/3", "2/3", 0.0582], ["Ir", "2a", 0, 0, 0], ["Si", "6h", 0.829, 0.658, 0.25]], "relaxed_in": "r²SCAN", "starting_structure": "a calculated one from the Open Quantum Materials Database"}, "values": {"sites": {"Li": {"Vzz_1e21_V_per_m2": 0.1, "asymmetry": 0.0, "isotope": "7Li", "quadrupole_coupling_size_MHz": 0.093, "highest_NQR_line_MHz": 0.047}, "Ir": {"Vzz_1e21_V_per_m2": -14.1, "asymmetry": 0.0, "Vzz_axis": "along c", "isotope": "191Ir", "quadrupole_coupling_size_MHz": 278, "highest_NQR_line_MHz": 139}, "Si": {"Vzz_1e21_V_per_m2": -4.11, "asymmetry": 0.16}}}, "ground_state": {"method": "r²SCAN", "program": "dft", "energy_above_hull_meV_per_atom": 0, "magnetic_order": "none"}, "notes_on_the_results": {"notes": ["By Löwdin's projections in the DFT code, Ir's d orbitals hold 8.21 electrons, and dxy + dx²−y² − (dxz + dyz)/2 − dz² is +0.27, with z along the axis of Vzz. These counts move charge from anions to cations, so they compare only between sites with like neighbours, and to about 0.03 electron. A positive imbalance makes Vzz more positive, but uneven p orbitals, which aren't counted, often outweigh it.", "The gradient at Ir is less sure than the known error says.", "At Li and Si, a coarser mesh of k-points may change the gradient by up to a quarter, or by 0.04 × 10²¹ V/m² where it is small."]}, "run_times": {"this_property": ["r²SCAN single point with electric field gradients (12 atoms, 1,352 k-points): 35 s on 4 vCPUs (Intel Xeon).", "r²SCAN single point with electric field gradients on a coarser k-mesh as a check (12 atoms, 700 k-points): 24 s on 4 vCPUs (Intel Xeon).", "r²SCAN single point (12 atoms, 700 k-points): 12 s on 4 vCPUs (AMD EPYC).", "Together these used 4.7 vCPU-minutes."]}}